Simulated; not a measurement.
{"formula": "InNpSnCl6", "space_group": "P-31c", "property": "refractive index and optical absorption", "method": {"name": "r²SCAN+rVV10 by independent particles, moved to HSE06's gap, without excitons, local fields, phonons or spin–orbit coupling", "program": "dft", "known_error": "We have no test on magnets, and in our tests on 54 other crystals with direct gaps over 1.2 eV, it missed the refractive index measured below the gap by 3% on average."}, "notes": ["In a magnet one shift for all transitions is crude, and those within an ion's own shell, which colour many such crystals, are missing. Its magnetic order, with its orbitals, has less symmetry than the given structure, and so adds to any difference between polarisations. Domains, or warmth, would average that part out. With Np, spin–orbit coupling could lower the edge by anything from almost nothing to about 1.2 eV, and no value from this spectrum is corrected for that. If p, d or f levels of Np form a band edge, spin–orbit coupling mixes them, which can brighten a weak or forbidden transition, though not one that parity forbids, and can shrink the spread between polarisations. r²SCAN+rVV10 misplaces the f levels of Np, so the transitions from or to them are unreliable.", "Spin–orbit coupling, which is left out, splits a partly filled f shell, and may change the gap and this spectrum markedly.", "The onsets share the error of HSE06's gap. We have no test on such magnets, and in our tests on four magnetic dioxides of actinides HSE06 missed the measured gap by 0.3 eV on average.", "Coordinates of k are in the reciprocal axes of the conventional cell.", "The remaining notes are on the crystal's structure and ground state.", "A partly filled 5f shell has several states in r²SCAN, and a calculation can end in one that is up to 0.1 eV per atom above the lowest, with another gap and another ranking of the magnetic orders.", "The ground state's moments on neptunium are the spins alone, without the orbital moments that spin–orbit coupling brings. The real moments on neptunium, and their order, may be quite different, or they may vanish.", "r²SCAN puts the filled 5f levels of neptunium too high and the empty ones too low, so the real gap may be much wider than r²SCAN's, as it was by 1.5 to 2 eV in our tests of three dioxides.", "With spin–orbit coupling a gap in r²SCAN+rVV10 is usually too narrow, so it needn't be nearer the real one than the gap without.", "r²SCAN+rVV10 can choose the wrong magnetic order, or give one to a crystal that really has none."], "caution": "Some of these results are doubtful; see the notes after them.", "values": {"refractive_index_at_long_wavelengths": 1.88, "electronic_permittivity": 3.54, "refractive_index_at_589_nm": 1.93, "refractive_index_at_589_nm_by_polarisation": {"across c": 1.95, "along c": 1.89}, "birefringence_at_long_wavelengths": 0.073, "birefringence_at_589_nm": 0.082, "abbe_number": 24, "onset_of_direct_absorption_at_1_per_μm_eV": 4.23, "onset_above_band_gap_eV": 0.77, "onset_of_direct_absorption_at_10_per_μm_eV": 4.78, "direct_absorption_at_589_nm_per_μm": 0, "efficiency_of_an_ideal_solar_cell_0.5_μm_thick_by_direct_absorption_percent": 0.4}, "structure": {"cell": {"a": 7.355, "c": 12.536}, "sites": [["In", "2b", 0, 0, 0], ["Np", "2c", "1/3", "2/3", 0.25], ["Sn", "2d", "2/3", "1/3", 0.25], ["Cl", "12i", 0.0087, 0.3701, 0.1289]], "relaxed_in": "r²SCAN+rVV10", "starting_structure": "a calculated one from the Alexandria database"}, "ground_state": {"method": "r²SCAN+rVV10", "program": "dft", "energy_above_hull_meV_per_atom": 115, "magnetic_order": "ferromagnetic", "kind_of_order_is_decided_in_this_method": false}, "notes_on_the_results": {"notes": ["Every transition is moved up by 1.61 eV, which makes the least direct gap 3.46 eV, as in HSE06. That is also its band gap.", "The transition across r²SCAN+rVV10's least direct gap, at a point near k = (0.5, −0.22, 0.06), is forbidden or nearly so: its Kane energy 2|p|²/m is under 0.01 eV. The first transition at that point whose mean Kane energy is 1 eV or more lies 2.33 eV higher.", "Direct absorption that is under 1 per μm, but can still matter in a thick piece, begins at the least direct gap of 3.46 eV.", "Some polarisation reaches 1 per μm at 4.20 eV, and at 4.34 eV all of them do, a spread of 0.14 eV. By axis, it is first reached at 4.23 eV across c and 4.25 eV along c.", "Up to 10 eV, the mean ε₂, smoothed by 0.1 eV, has peaks of 1.5 at 5.0 eV, 6.0 at 6.1 eV and 6.4 at 8.0 eV.", "The order of its spins splits polarisations that the given structure makes alike, so the spread of the onsets is unsure, and the birefringence may owe something to that order.", "The remaining notes are on the crystal's structure and ground state.", "The magnetic order is undecided, since the lowest states are too close to rank with confidence.", "A distortion to a lower symmetry strains the crystal by up to 0.7% and shifts atoms by up to 0.05 Å, which is averaged out in the structure that is given."]}, "run_times": {"this_property": ["HSE06 single point with band energies, with its SCF unconverged (18 atoms, 18 k-points, bands at 7 k-points, spin-polarised): 97 s on 32 vCPUs (Intel Xeon).", "HSE06 single point with band energies, 2 runs (18 atoms, 18 k-points, bands at 7 k-points, spin-polarised): 8.0 to 9.8 min each on 32 vCPUs (Intel Xeon).", "PBEsol+U single point, 3 runs (18 atoms, 4 k-points, spin-polarised): 24 s to 1.8 min each on 4 vCPUs (Intel Xeon), summing to 3.3 min.", "PBEsol+U search for the lowest filling of the orbitals (18 atoms, 4 k-points, spin-polarised, light settings): 5.0 min on 4 vCPUs (Intel Xeon).", "r²SCAN+rVV10 single point with independent-particle optics, 2 runs (18 atoms, 60 k-points, spin-polarised): 2.0 min (1 k-point for the optics, 60 empty bands) and 24 min (126 empty bands, k·p interpolation between the k-points) on 16 vCPUs (Intel Xeon).", "Together these used 18 vCPU-hours."]}}